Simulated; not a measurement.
{"formula": "InSe3", "space_group": "P1", "property": "orbital make-up of the electronic states", "method": {"name": "r²SCAN+rVV10, with Löwdin's projections of the states", "program": "our DFT code", "known_error": "In our tests on 61 crystals, our DFT code and VASP agreed within 0.05 eV on a centre and 1 point on a share nine times in ten, but another choice of orbitals often changes a share by 10 to 60% of itself, and typically moves a centre by 0.1 eV, or by 0.3 for an early metal's d and 0.7 for a metal's p."}, "notes": ["Our DFT code projects the states on free atoms' orbitals, made orthogonal by Löwdin's method, and our own script averages over energy, so counts and shares are approximate.", "A shell's centre is the mean energy of the middle 80% of its filled states, over all its element's atoms, and its marks are the means around their 10% and 90% points. Its count includes its share of the bonds, so a formally empty shell has one too.", "Energies are from the valence-band top, and states are counted down to −17 eV. A shell may have gaps between its marks, so its centre is a mean and needn't be a level. Weight in a distant band can pull a mark far out, and the centre too.", "The shares of the highest filled and the lowest empty state are means over any states that are degenerate with them. Those within 0.3 eV can differ, since a flatter band nearby can outweigh that state.", "The rest of the states lies in shells that aren't named, such as most elements' outer s, or in no orbital, as between the atoms.", "These states are calculated without spin–orbit coupling, which would split In 5p and Se 4p."], "caution": "The crystal's structure or ground state is in some doubt; see the notes after the results.", "values": {"filled_shells": {"In 5s": {"electrons_per_atom": 1.1, "centre_eV": -6.3, "lower_mark_eV": -12.2, "upper_mark_eV": -3.1}, "In 5p": {"electrons_per_atom": 1.6, "centre_eV": null, "lower_mark_eV": null, "upper_mark_eV": -1.9}, "Se 4p": {"electrons_per_atom": 4.3, "centre_eV": -3.22, "lower_mark_eV": -6.4, "upper_mark_eV": -1.1}}, "shares_within_0.3_eV_of_the_valence_band_top_percent": {"Se 4p": 92, "In 5p": 5, "In 5s": 1, "the rest": 2}, "shares_within_0.3_eV_of_the_conduction_band_bottom_percent": {"Se 4p": 65, "In 5s": 14, "In 5p": 8, "the rest": 12}, "shares_of_the_highest_filled_state_percent": {"Se 4p": 95, "In 5p": 4, "the rest": 1}, "shares_of_the_lowest_empty_state_percent": {"Se 4p": 66, "In 5s": 13, "In 5p": 9, "the rest": 12}}, "structure": {"cell": {"a": 3.958, "b": 7.091, "c": 8.586, "alpha": 71.81, "beta": 88.46, "gamma": 80.68}, "sites": [["In", "1a", 0, 0, 0], ["In", "1a", 0.4626, 0.276, 0.6024], ["Se", "1a", 0.033, 0.3248, 0.2339], ["Se", "1a", 0.3261, 0.5425, 0.3147], ["Se", "1a", 0.4531, 0.0375, 0.2218], ["Se", "1a", 0.5684, 0.7863, 0.912], ["Se", "1a", 0.5727, 0.9018, 0.621], ["Se", "1a", 0.9267, 0.3548, 0.7749]], "relaxed_in": "r²SCAN+rVV10", "starting_structure": "a calculated one from the Alexandria database"}, "ground_state": {"method": "r²SCAN+rVV10", "program": "our DFT code", "energy_above_hull_meV_per_atom": 84, "magnetic_order": "none"}, "notes_on_the_results": {"notes": ["Part of In 5p lies far down, among the s bands, which pull its lower mark down to −14.5 eV, and can pull its centre too, which comes out at −6.07 eV, so neither is given as a value.", "The remaining notes are on the crystal's structure and ground state.", "Another structure of this formula, one from Alexandria in space group P1 too but with its atoms arranged differently, lies 22 meV per atom below the crystal.", "In r²SCAN+rVV10, a gap as narrow as this crystal's is often half the real one, or less."]}, "run_times": {"this_property": ["Our DFT code, r²SCAN+rVV10 single point with density of states (8 atoms, 160 k-points, 882-point k-mesh for the density of states): 73 s on 16 vCPUs (AMD EPYC)."]}}